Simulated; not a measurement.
{"formula": "Sr6CaHf(BO3)6", "space_group": "R-3", "property": "large polarons", "method": {"name": "r²SCAN, by Fröhlich's model and Feynman's solution of it, from the band masses, the Born charges and the vibrations at Γ", "program": "dft", "known_error": "In our tests on six simple semiconductors and halides, the electrons' coupling lay within 20% of the value that follows from measurements in five (listed by Devreese, arXiv:cond-mat/0004497) and was half of it in CuCl (whose measured phonon we took from memory), and holes, edges of d or f bands and compounds of Pb, Bi or Po weren't tested."}, "notes": ["Spin–orbit coupling is left out. Where an edge is made of the levels of Hf, other than s levels, it can change that carrier's mass severalfold, and the other values change with the mass.", "Masses are in electron masses, at the polar phonons' energy from each band edge, and α is the Fröhlich coupling. The model leaves out short-range forces, which can trap a carrier whatever its α.", "Here k is in the reciprocal vectors of the cell that is given.", "The remaining notes are on the crystal's structure and ground state.", "The gap in r²SCAN is typically 20 to 30% too narrow, by our tests."], "values": {"electron_frohlich_coupling": 3.94, "electron_polaron_binding_meV": 222, "electron_polaron_mass_m_e": 2.5, "hole_frohlich_coupling": null, "hole_polaron_binding_meV": null, "hole_polaron_mass_m_e": null, "mean_longitudinal_polar_phonon_meV": 53}, "structure": {"cell": {"a": 12.291, "c": 9.325}, "sites": [["Sr", "18f", 0.0362, 0.4666, 0.3128], ["Ca", "3a", 0, 0, 0], ["Hf", "3b", 0, 0, 0.5], ["B", "18f", 0.0597, 0.1961, 0.2376], ["O", "18f", 0.0068, 0.2641, 0.1906], ["O", "18f", 0.0345, 0.8669, 0.1538], ["O", "18f", 0.0437, 0.1587, 0.3825]], "relaxed_in": "r²SCAN", "starting_structure": "a calculated one from the Materials Cloud three-dimensional crystals database, as copied in the data set Massive Atomic Diversity"}, "ground_state": {"method": "r²SCAN", "program": "dft", "energy_above_hull_meV_per_atom": 0, "magnetic_order": "none"}, "notes_on_the_results": {"notes": ["ε∞ is 3.04 and ε₀ is 11.7, and 1/ε∞ − 1/ε₀, as a mean over directions, is 0.244. The longitudinal polar modes that screen most lie between 25 and 168 meV. One mean stands for them only roughly.", "Electrons, at Γ: the conductivity mass is 1.0, and α uses ⟨√m⟩² = 0.91. Summed over the polar modes, α is 3.94, and with a mean phonon of 53 meV the length √(ħ/2mω) is 8.9 Å. The polaron is bound by 222 meV, and its mass is 2.5.", "Holes, at a point near k = (0.67, −0.56, 0.17): the conductivity mass is 8.3, and α uses ⟨√m⟩² = 10. Summed over the polar modes, α is 13.43, and with a mean phonon of 53 meV the length √(ħ/2mω) is 2.6 Å. The polaron is bound by 1160 meV, and its mass is 5900. With the band's anisotropy, the coupling adds to the polaron's mass, to first order, as α = 17.60 would in a round band. By direction and band, the masses run from about 2.6 to 49 or more, so one mass stands for them only roughly. The polaron's binding and mass are unsure, since so strongly coupled a carrier may well trap itself and hop, which a large polaron's model doesn't describe. None of these numbers for the holes counts as a value, since in some directions their band turns back short of the energy at which its mass is fitted, so that the fitted masses jump from one direction to the next.", "Each band within 0.12 eV of an edge is calculated out to 0.4 Å⁻¹ from it, and interpolated smoothly between the calculated directions. The conductivity mass is from the carriers' mean squared speed in those bands, by Boltzmann's weights. Their kT is set to two fifths of the phonons' energy, so that a parabolic band's current would be carried at that energy.", "For the coupling and the range of masses, a band is taken as a parabola in each direction, which understates α and the polaron's mass where it flattens further out. Where it doesn't reach the phonons' energy, the parabola is fitted where it comes nearest to that, and is rough. In the coupling, a split-off band counts by its Boltzmann factor at 300 K, or is left out if it's over 0.04 eV away and flat in some direction. A polaron's mass is the conductivity mass times the factor that Feynman's whole solution gives for the ellipsoid that best fits its band."]}, "run_times": {"this_property": ["r²SCAN DFPT Γ-point phonons, permittivity and Born charges with their ground state (32 atoms, 3×3×3 k-mesh, further k-points of its own for the field's response): 65 s on 16 vCPUs (AMD EPYC).", "r²SCAN single point with band energies, 2 runs (32 atoms, 3×3×3 k-mesh): 19 s (bands at 77 k-points) and 52 s (bands at 393 k-points) on 16 vCPUs (AMD EPYC).", "r²SCAN single point with band energies (32 atoms, 3×3×3 k-mesh, bands at 1 k-point): 12 s on 4 vCPUs (AMD EPYC).", "Together these used 37 vCPU-minutes."]}}